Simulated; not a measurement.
{"formula": "BaLa2WO7", "space_group": "P2_1/c", "property": "electric field gradients and quadrupole couplings", "method": {"name": "r²SCAN", "program": "dft", "known_error": "In our tests on 74 crystals, 83 quadrupole couplings of various elements lay typically 10% from the measured ones, and within 25% four times in five, though small ones can be far off."}, "notes": ["The gradients are for atoms at rest. Vzz is the tensor's principal value of largest size. A coupling is the size of eQVzz/h, for the isotope's tabulated quadrupole moment Q (Stone, IAEA, INDC(NDS)-0833, 2021). A site's number counts its element's sites in the structure's order.", "Spin–orbit coupling is left out, which can move the gradients at and beside W. In our tests it moved some heavy elements' by next to nothing, and Bi's in Bi₂Se₃ by over half.", "We haven't compared a gradient at W with measurement, so the known error doesn't cover it.", "The remaining notes are on the crystal's structure and ground state.", "In a wide-gap oxide of Ti, V, Nb, Ta, Mo or W, the gap in r²SCAN is typically 0 to 15% below the measured edge of absorption, by our tests."], "caution": "Some of these results are doubtful; see the notes after them.", "structure": {"cell": {"a": 8.906, "b": 5.84, "c": 12.881, "beta": 105.07}, "sites": [["Ba", "4e", 0.0176, 0.0174, 0.3654], ["La", "4e", 0.3042, 0.5127, 0.4162], ["La", "4e", 0.4333, 0.0176, 0.6319], ["W", "4e", 0.2182, 0.0264, 0.1616], ["O", "4e", 0.0045, 0.0263, 0.1572], ["O", "4e", 0.1931, 0.2383, 0.0418], ["O", "4e", 0.2051, 0.7305, 0.5692], ["O", "4e", 0.2423, 0.189, 0.7479], ["O", "4e", 0.2648, 0.6457, 0.7927], ["O", "4e", 0.4425, 0.0471, 0.1784], ["O", "4e", 0.4949, 0.2381, 0.4901]], "relaxed_in": "r²SCAN", "starting_structure": "a calculated one from the Materials Project"}, "values": {"sites": {"Ba": {"Vzz_1e21_V_per_m2": 9.59, "asymmetry": 0.76, "isotope": "137Ba", "quadrupole_coupling_size_MHz": 54.7, "highest_NQR_line_MHz": 29.9}, "La1": {"Vzz_1e21_V_per_m2": -8.49, "asymmetry": 0.77, "Vzz_axis": "at 52° to its shortest bond (to O)", "isotope": "139La", "quadrupole_coupling_size_MHz": 42.3, "highest_NQR_line_MHz": 8.48}, "La2": {"Vzz_1e21_V_per_m2": -13.5, "asymmetry": 0.39, "Vzz_axis": "at 28° to its shortest bond (to O)", "isotope": "139La", "quadrupole_coupling_size_MHz": 67.2, "highest_NQR_line_MHz": 14.2}, "W": {"Vzz_1e21_V_per_m2": -6.75, "asymmetry": 0.39}, "O1": {"Vzz_1e21_V_per_m2": -1.23, "asymmetry": 0.5, "isotope": "17O", "quadrupole_coupling_size_MHz": 0.763, "highest_NQR_line_MHz": 0.219}, "O2": {"Vzz_1e21_V_per_m2": 1.52, "asymmetry": 0.75, "isotope": "17O", "quadrupole_coupling_size_MHz": 0.938, "highest_NQR_line_MHz": 0.259}, "O3": {"Vzz_1e21_V_per_m2": -1.27, "asymmetry": 0.31, "isotope": "17O", "quadrupole_coupling_size_MHz": 0.787, "highest_NQR_line_MHz": 0.232}, "O4": {"Vzz_1e21_V_per_m2": 1.75, "asymmetry": 0.65, "isotope": "17O", "quadrupole_coupling_size_MHz": 1.08, "highest_NQR_line_MHz": 0.303}, "O5": {"Vzz_1e21_V_per_m2": 0.79, "asymmetry": 0.87, "isotope": "17O", "quadrupole_coupling_size_MHz": 0.488, "highest_NQR_line_MHz": 0.132}, "O6": {"Vzz_1e21_V_per_m2": -1.28, "asymmetry": 0.76, "isotope": "17O", "quadrupole_coupling_size_MHz": 0.79, "highest_NQR_line_MHz": 0.217}, "O7": {"Vzz_1e21_V_per_m2": 1.27, "asymmetry": 0.32, "isotope": "17O", "quadrupole_coupling_size_MHz": 0.787, "highest_NQR_line_MHz": 0.232}}}, "ground_state": {"method": "r²SCAN", "program": "dft", "energy_above_hull_meV_per_atom": 0, "magnetic_order": "none"}, "notes_on_the_results": {"notes": ["Where the asymmetry is near 1, Vzz's sign and axis say little.", "The remaining notes are on the crystal's structure and ground state.", "The crystal's relaxation began in space group Pc with 44 atoms in the primitive cell, and ended within 0.03 Å of the higher symmetry of space group P2_1/c."]}, "run_times": {"this_property": ["r²SCAN single point with electric field gradients (44 atoms, 72 k-points): 27 s on 16 vCPUs (AMD EPYC)."]}}